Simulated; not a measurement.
{"formula": "Cs3Al2Sb3", "space_group": "P2_1/m", "property": "point defect", "of": {"defect": "Si on Al's site"}, "method": {"name": "DD-RSH-CAM supercell at one k-point, with the atoms held where r²SCAN+rVV10 left them after a search in PBEsol, and corrected for its size", "program": "VASP 6.6.1, with our DFT code for the band gap and the permittivities, and pydefect 0.10.1 for the correction", "known_error": "Seventeen donors' levels were 0.19 eV from measured ones on average, but the six deeper than 0.1 eV were 0.4 off and the worst 1.7."}, "notes": ["Charges from +1 to −1 were calculated, in a supercell of 48 atoms whose images lie 10.7 Å apart. There, at one mean-value k-point, away from Γ, VASP relaxed eleven defect structures with PBEsol, and then, with r²SCAN+rVV10, the best at each charge that the defect held. A relaxation stops, often at its first step in the second functional, once it is predicted to gain under 4 meV more in the first or 8 meV in the second, and that gain is counted. One that runs out of steps may have up to 50 meV left. The size correction (after Kumagai and Oba) uses a static permittivity of 9.7 to 15.3 by axis.", "Only the nearest neighbours are listed, so longer bonds may be left out.", "The remaining notes are on the crystal's structure and ground state.", "Without spin–orbit coupling, a narrow gap in r²SCAN+rVV10 of a compound of Sb, Te, Hg or Tl can be too wide as well as too narrow."], "caution": "Some of these results are doubtful; see the notes after them.", "structure": {"cell": {"a": 8.562, "b": 6.374, "c": 11.609, "beta": 109.52}, "sites": [["Cs", "2e", 0.0352, 0.25, 0.1455], ["Cs", "2e", 0.3499, 0.25, 0.9416], ["Cs", "2e", 0.9632, 0.25, 0.5973], ["Al", "4f", 0.4886, 0.4992, 0.3476], ["Sb", "2e", 0.3171, 0.25, 0.4629], ["Sb", "2e", 0.6812, 0.25, 0.2682], ["Sb", "2e", 0.718, 0.25, 0.8219]], "relaxed_in": "r²SCAN+rVV10", "starting_structure": "a guess, made by putting other elements into another crystal's structure, and relaxing or resizing it with learned potentials"}, "values": {"host_band_gap_eV": 1.46, "stable_charges": null, "transition_levels": [{"charges": "+1/-1", "above_valence_band_eV": null, "below_conduction_band_eV": null}]}, "ground_state": {"method": "r²SCAN+rVV10", "program": "our DFT code", "energy_above_hull_meV_per_atom": 0, "magnetic_order": "none"}, "notes_on_the_results": {"notes": ["VASP then ran DD-RSH-CAM on two of the defect's structures and on the perfect cell, with the atoms held. Those are the states that were stable in r²SCAN or might become so, and the hybrid hasn't tested any other charge. The valence-band top is the perfect cell's highest level, moved by r²SCAN's step from its k-point to the true top, and the gap of 1.5 eV is DD-RSH-CAM's by our DFT code. These values leave out spin–orbit coupling, which narrows the ground state's gap by 0.02 eV. DD-RSH-CAM's share of exact exchange falls from 100% at short range to 14% at long range, which is the inverse of the crystal's electronic permittivity, and is half way between at 0.4 Å.", "As the Fermi level rises through the gap, the defect's charge seems to go from +1 to −1. (+1/−1) isn't settled: at a charge of 0, the search for a trapped electron found only one that has at most a quarter of its orbital on any one atom, and whose depth this method can't give. Such a carrier can still be a small polaron that one atom shares with its neighbours. By r²SCAN or r²SCAN+rVV10, with the self-interaction taken out, most that we examined had over two thirds of their orbital on seven atoms. Whatever that state's energy, the charges +1 and −1 cross 1.16 eV above the valence-band top and 0.29 eV below the conduction-band bottom, so the donor level is at least that deep. The charge of −1 may not be stable at all, since the state at a charge of 0 may lie lower.", "Counting from the valence-band top, the study from r²SCAN+rVV10's energies, in HSE06's gap of 1.3 eV, has (+1/−1) unsettled at 0.95 eV. Not all of that study's levels are settled.", "At a charge of +1, it has 4 Sb at 2.59 to 2.68 Å and 2 Al at 3.26 Å, where Al had 4 Sb at 2.67 to 2.79 Å and 2 Al at 3.19 Å. At a charge of −1, it has 4 Sb at 2.67 to 2.85 Å and 2 Al at 3.24 Å, where Al had 4 Sb at 2.67 to 2.79 Å and 2 Al at 3.19 Å."]}, "run_times": {"this_property": ["Our DFT code, r²SCAN DFPT permittivity and Born charges with their ground state (16 atoms, 36 k-points, further k-points of its own for the field's response): 4.1 min on 16 vCPUs (Intel Xeon).", "Our DFT code, RPA@r²SCAN dielectric matrix at one q-point with its ground state (16 atoms, 2 k-points, 2,491 empty bands, 100 eV screening cutoff): 90 s on 16 vCPUs (AMD EPYC).", "Our DFT code, DD-RSH-CAM single point (16 atoms, 24 k-points): 74 s on 32 vCPUs (AMD EPYC).", "Our DFT code, DD-RSH-CAM's screened stand-in single point with band energies (16 atoms, 24 k-points, bands at 3 k-points): 99 s on 32 vCPUs (AMD EPYC).", "Our DFT code, r²SCAN single point (16 atoms, 18 k-points): 5 s on 4 vCPUs (AMD EPYC).", "Our DFT code, r²SCAN single point (16 atoms, 72 k-points): 6 s on 16 vCPUs (AMD EPYC).", "Our DFT code, r²SCAN single point with band energies, 2 runs (16 atoms, 18 k-points): 6 s (bands at 27 k-points) and 8 s (bands at 56 k-points) on 16 vCPUs (AMD EPYC).", "Our DFT code, r²SCAN single point with band energies (16 atoms, 36 k-points, bands at 4 k-points): 10 s on 4 vCPUs (AMD EPYC).", "Our DFT code, HSE06 single point with band energies (16 atoms, 24 k-points, bands at 4 k-points): 1.8 min on 32 vCPUs (AMD EPYC).", "Our DFT code, r²SCAN DFPT Γ-point phonons, permittivity and Born charges with their ground state (16 atoms, 36 k-points, further k-points of its own for the field's response): 71 s on 16 vCPUs (AMD EPYC).", "pydefect, finite-size charge corrections, 15 runs: 2 to 3 s each on 4 vCPUs (AMD EPYC), summing to 36 s.", "Its runs, timed or not, include those on the perfect crystal, and the semilocal search for the defect's structures."]}}